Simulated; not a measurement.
{"material": "amorphous Hf₀.₈Ti₀.₂O₂ on GaN", "family": "amorphous insulators on GaN and silicon carbide", "design": {"channel": "GaN", "host": "Hf", "guest": "Ti", "share": 0.2, "nitrogen": 0}, "what": "one cell of amorphous Hf₀.₈Ti₀.₂O₂", "formula": "Hf28Ti7O70", "method": "Quenched from the melt with the learned potential PET-MAD, which also gave the vibrations, and relaxed with its cell in r²SCAN (our DFT code). The gap with vibrations is from one snapshot, so its difference from the gap at rest is noisy. A gap is at Γ. It passes over one filled level for every 20 anions, and up to as many empty ones that are spread over fewer than ten atoms. The optical permittivity is from r²SCAN in VASP.", "check_against_measurements": {"summary": "Barriers for holes were compared with 18 photoemission values from three groups, mostly of simple oxides on GaN. A change of insulator within one group's values was 0.63 eV off, against 1.03 eV for predicting no change, but among the metal oxides alone it was hardly better than predicting no change. Barriers for electrons failed the same check (1.6 eV off, no better than no change), and oxynitrides, the interface's own dipole and the other properties are unchecked.", "properties": {"barrier for holes": {"bar": "missed, with an error in a change of 0.63 eV, where 0.5 was allowed and predicting no change gives 1.03", "least_change_taken_as_resolved": "0.65 eV"}}, "failed": {"barrier for electrons": "an error in a change of 1.63 eV, against a bar of 0.50 and 1.60 for predicting no change"}}, "known_limit": "Against 12 measured cases on GaN and SiC, ten of this method's conduction edges were within about 0.8 eV, as often high as low. MgO's was about 3 eV too low, and that of an oxide of Al and Ti 1.5 eV too high. So a change in the barrier for electrons between insulators was no better than predicting none.", "caveats": ["By our own rule, a cell is partly crystallised if its cations' strongest Bragg peak is over half a perfect crystal's. Glassy ones have 0.15 to 0.4 of it, and some lie between.", "The hybrid's gaps of these glasses can miss those of real films by about 2 eV either way. Silica's is 9.9 eV against a measured 8.9 (Afanas'ev and Stesmans, 2000), and MgO's barriers on GaN are 2.3 eV for holes and 0.1 for electrons, against a measured 1.2 and 2.8 (Supardan and colleagues, 2019)."], "quench_ps": 13.8, "partly_crystallised": false, "density_g_cm3": 7.787, "optical_permittivity_zz": 4.203, "gap_ev": {"r2scan": 3.97, "hse06": 5.242, "dielectric_dependent_pbe0": 5.894, "dielectric_dependent_pbe0_with_vibrations": 5.882}, "cations": {"Hf": {"anions_around": 6.429, "median_bond_angstrom": 2.102}, "Ti": {"anions_around": 5.286, "median_bond_angstrom": 1.91}}, "largest_force_left_ev_angstrom": 0.061, "structure_from_learned_potential": {"lattice_angstrom": [[11.133, 0.0, 0.0], [0.0, 11.133, 0.0], [0.0, 0.0, 11.133]], "sites_fractional": [["Hf", 0.9957, 0.2543, 0.7241], ["O", 0.3142, 0.4453, 0.3018], ["Hf", 0.2886, 0.6038, 0.3955], ["Ti", 0.1215, 0.011, 0.7851], ["Hf", 0.9524, 0.5637, 0.7637], ["O", 0.3668, 0.288, 0.007], ["O", 0.8936, 0.5291, 0.4316], ["Hf", 0.2361, 0.1646, 0.5075], ["Ti", 0.8877, 0.6975, 0.4805], ["O", 0.5455, 0.8673, 0.4365], ["Hf", 0.3541, 0.8835, 0.3798], ["O", 0.2048, 0.5169, 0.5414], ["O", 0.585, 0.1982, 0.4342], ["O", 0.9852, 0.9204, 0.1824], ["O", 0.4319, 0.5405, 0.5006], ["O", 0.1475, 0.6139, 0.2865], ["O", 0.0353, 0.5506, 0.1056], ["Hf", 0.486, 0.3725, 0.3847], ["O", 0.2409, 0.1575, 0.3225], ["O", 0.2441, 0.7612, 0.4806], ["O", 0.1186, 0.8806, 0.6828], ["Hf", 0.6751, 0.4816, 0.7809], ["O", 0.3661, 0.303, 0.5197], ["Hf", 0.5586, 0.6774, 0.4424], ["Hf", 0.2788, 0.8957, 0.0168], ["O", 0.0164, 0.6371, 0.5914], ["Ti", 0.7375, 0.4951, 0.3578], ["O", 0.4715, 0.1058, 0.043], ["O", 0.9017, 0.3595, 0.0508], ["O", 0.5007, 0.5038, 0.7347], ["O", 0.5773, 0.5255, 0.3108], ["O", 0.6695, 0.9785, 0.2273], ["O", 0.8409, 0.8374, 0.5739], ["O", 0.5799, 0.7061, 0.6165], ["Hf", 0.6286, 0.024, 0.4041], ["O", 0.0802, 0.4225, 0.828], ["O", 0.4708, 0.2772, 0.2404], ["Hf", 0.6637, 0.0467, 0.7627], ["Hf", 0.3505, 0.4386, 0.6489], ["O", 0.83, 0.51, 0.8963], ["O", 0.8036, 0.9661, 0.0439], ["O", 0.6329, 0.3661, 0.933], ["Hf", 0.9057, 0.8576, 0.9453], ["Hf", 0.2211, 0.6296, 0.9278], ["O", 0.8788, 0.7286, 0.8215], ["Hf", 0.1817, 0.7226, 0.6477], ["O", 0.1152, 0.1841, 0.852], ["O", 0.8019, 0.4978, 0.1973], ["Hf", 0.1686, 0.4473, 0.1929], ["O", 0.4147, 0.7164, 0.3296], ["O", 0.2919, 0.9725, 0.8567], ["O", 0.0651, 0.9336, 0.9231], ["O", 0.1732, 0.2845, 0.1127], ["Ti", 0.5276, 0.9875, 0.1393], ["Hf", 0.2032, 0.3231, 0.9236], ["O", 0.9834, 0.0651, 0.7045], ["O", 0.2362, 0.0932, 0.6739], ["O", 0.8129, 0.0277, 0.3804], ["O", 0.7831, 0.5897, 0.6736], ["O", 0.6287, 0.6664, 0.8433], ["Hf", 0.9008, 0.3042, 0.2236], ["O", 0.7916, 0.3246, 0.361], ["O", 0.3527, 0.8054, 0.6775], ["O", 0.3605, 0.011, 0.5109], ["Hf", 0.3398, 0.1919, 0.1609], ["Hf", 0.4978, 0.2393, 0.8983], ["O", 0.17, 0.7537, 0.0553], ["O", 0.0936, 0.671, 0.8136], ["O", 0.8997, 0.7186, 0.0713], ["O", 0.7049, 0.065, 0.5855], ["O", 0.7774, 0.187, 0.1303], ["Hf", 0.1142, 0.0325, 0.2625], ["O", 0.0768, 0.0427, 0.4502], ["Hf", 0.0438, 0.7415, 0.1963], ["Hf", 0.4644, 0.69, 0.7665], ["O", 0.9713, 0.1406, 0.2303], ["Hf", 0.9156, 0.0204, 0.5344], ["O", 0.1184, 0.2884, 0.5716], ["Hf", 0.7226, 0.2653, 0.5354], ["O", 0.892, 0.2023, 0.5607], ["O", 0.7323, 0.6698, 0.4061], ["O", 0.9656, 0.7605, 0.3612], ["Hf", 0.3838, 0.9826, 0.6968], ["O", 0.6598, 0.1421, 0.9171], ["O", 0.4473, 0.0225, 0.278], ["Ti", 0.8338, 0.0304, 0.1855], ["O", 0.2462, 0.4861, 0.0236], ["O", 0.9367, 0.4149, 0.6476], ["O", 0.339, 0.3283, 0.7917], ["O", 0.2054, 0.8737, 0.274], ["O", 0.8611, 0.2389, 0.8435], ["O", 0.5608, 0.8994, 0.7476], ["O", 0.6746, 0.3173, 0.6993], ["Hf", 0.7298, 0.7678, 0.7215], ["O", 0.231, 0.0427, 0.1113], ["O", 0.6441, 0.4249, 0.489], ["Hf", 0.0392, 0.4451, 0.5008], ["O", 0.3618, 0.7367, 0.9171], ["O", 0.7856, 0.9259, 0.8128], ["O", 0.2955, 0.5931, 0.7466], ["Ti", 0.8794, 0.5379, 0.0594], ["O", 0.0469, 0.3791, 0.3192], ["O", 0.49, 0.1236, 0.7559], ["Ti", 0.771, 0.2646, 0.9713], ["O", 0.4383, 0.8652, 0.0953]]}, "structure_after_r2scan": {"lattice_angstrom": [[11.31, -0.319, -0.139], [-0.319, 11.021, -0.089], [-0.139, -0.089, 11.051]], "sites_fractional": [["Hf", 0.9919, 0.2508, 0.7248], ["O", 0.3107, 0.4339, 0.2991], ["Hf", 0.2972, 0.594, 0.3953], ["Ti", 0.1276, 0.0116, 0.7739], ["Hf", 0.9586, 0.563, 0.7658], ["O", 0.3677, 0.2926, 0.0079], ["O", 0.8988, 0.5313, 0.4241], ["Hf", 0.2278, 0.1654, 0.5042], ["Ti", 0.899, 0.6976, 0.4747], ["O", 0.5386, 0.8705, 0.4435], ["Hf", 0.3481, 0.8781, 0.3676], ["O", 0.2075, 0.5173, 0.5438], ["O", 0.5782, 0.2031, 0.4445], ["O", 0.0044, 0.9078, 0.1442], ["O", 0.44, 0.5415, 0.5031], ["O", 0.1654, 0.6154, 0.2772], ["O", 0.0263, 0.5432, 0.1184], ["Hf", 0.4884, 0.3684, 0.3913], ["O", 0.2338, 0.1626, 0.3181], ["O", 0.2482, 0.754, 0.4719], ["O", 0.1369, 0.8782, 0.6733], ["Hf", 0.6754, 0.4892, 0.7869], ["O", 0.3624, 0.3048, 0.5203], ["Hf", 0.5647, 0.682, 0.4447], ["Hf", 0.2629, 0.9056, 0.0075], ["O", 0.0215, 0.6348, 0.5883], ["Ti", 0.7347, 0.4959, 0.3593], ["O", 0.4521, 0.0987, 0.0418], ["O", 0.8966, 0.3477, 0.0515], ["O", 0.5062, 0.5131, 0.7388], ["O", 0.5783, 0.5259, 0.3133], ["O", 0.6493, 0.9693, 0.2252], ["O", 0.8546, 0.8377, 0.5716], ["O", 0.5967, 0.7172, 0.6193], ["Hf", 0.6164, 0.0284, 0.4071], ["O", 0.076, 0.4156, 0.8285], ["O", 0.4774, 0.2797, 0.2402], ["Hf", 0.6669, 0.0441, 0.7719], ["Hf", 0.3559, 0.4429, 0.653], ["O", 0.8369, 0.5047, 0.8968], ["O", 0.803, 0.9652, 0.0475], ["O", 0.6343, 0.3629, 0.9333], ["Hf", 0.918, 0.863, 0.9634], ["Hf", 0.2379, 0.6321, 0.9223], ["O", 0.9002, 0.7336, 0.8285], ["Hf", 0.1942, 0.7185, 0.6421], ["O", 0.1134, 0.1814, 0.8486], ["O", 0.7946, 0.4825, 0.1969], ["Hf", 0.1653, 0.4434, 0.1907], ["O", 0.4186, 0.7121, 0.3301], ["O", 0.2963, 0.9807, 0.8501], ["O", 0.08, 0.9319, 0.9168], ["O", 0.1709, 0.2809, 0.1062], ["Ti", 0.5052, 0.9864, 0.1465], ["Hf", 0.2057, 0.3234, 0.9212], ["O", 0.9908, 0.0581, 0.6937], ["O", 0.2417, 0.1012, 0.6723], ["O", 0.7974, 0.03, 0.3787], ["O", 0.7918, 0.5881, 0.6783], ["O", 0.6451, 0.678, 0.8468], ["Hf", 0.8927, 0.3033, 0.2293], ["O", 0.7929, 0.3237, 0.3705], ["O", 0.3641, 0.8058, 0.6682], ["O", 0.346, 0.0078, 0.5032], ["Hf", 0.3355, 0.1996, 0.163], ["Hf", 0.4943, 0.2322, 0.9042], ["O", 0.1702, 0.7474, 0.0453], ["O", 0.1096, 0.6652, 0.807], ["O", 0.898, 0.7086, 0.0727], ["O", 0.692, 0.065, 0.5896], ["O", 0.756, 0.1896, 0.1386], ["Hf", 0.1041, 0.0332, 0.2516], ["O", 0.0672, 0.0449, 0.4408], ["Hf", 0.0554, 0.7361, 0.1938], ["Hf", 0.4801, 0.7106, 0.771], ["O", 0.9554, 0.1333, 0.227], ["Hf", 0.9129, 0.0192, 0.5256], ["O", 0.1125, 0.2857, 0.5715], ["Hf", 0.7243, 0.2677, 0.5421], ["O", 0.8862, 0.1969, 0.5652], ["O", 0.7379, 0.6703, 0.4107], ["O", 0.9719, 0.7648, 0.3536], ["Hf", 0.3819, 0.988, 0.6894], ["O", 0.6484, 0.1352, 0.9305], ["O", 0.4463, 0.0359, 0.2892], ["Ti", 0.8046, 0.0411, 0.1871], ["O", 0.2399, 0.4903, 0.0246], ["O", 0.9352, 0.4118, 0.6449], ["O", 0.3367, 0.3312, 0.7916], ["O", 0.1904, 0.8759, 0.2773], ["O", 0.8487, 0.216, 0.8365], ["O", 0.5514, 0.9034, 0.7672], ["O", 0.6812, 0.3288, 0.7018], ["Hf", 0.754, 0.7669, 0.7239], ["O", 0.225, 0.0469, 0.1105], ["O", 0.6487, 0.4271, 0.4904], ["Hf", 0.0376, 0.4441, 0.502], ["O", 0.3732, 0.7533, 0.9182], ["O", 0.7923, 0.9287, 0.816], ["O", 0.3086, 0.5982, 0.7473], ["Ti", 0.8749, 0.5357, 0.064], ["O", 0.0449, 0.376, 0.3197], ["O", 0.4951, 0.1294, 0.7516], ["Ti", 0.7681, 0.2624, 0.9656], ["O", 0.398, 0.8655, 0.1303]]}, "run_times": ["r²SCAN and HSE06 on the channel's crystal in our DFT code (4 atoms): 11 s on 16 vCPUs (Intel Xeon).", "melt, quench and vibrations of the glass with PET-MAD, 6 runs (105 atoms): 1,038 to 2,885 s each on 4 vCPUs (AMD EPYC, Intel Xeon).", "r²SCAN relaxation of the glass in our DFT code, 6 runs (105 atoms): 262 to 854 s each on 16 vCPUs (AMD EPYC, Intel Xeon).", "levels of the glass in our DFT code, once with HSE06 and twice with dielectric-dependent PBE0, 6 runs (105 atoms): 416 to 771 s each on 16 vCPUs (AMD EPYC, Intel Xeon).", "melt and quench of the insulator on the channel with PET-MAD, 10 runs (282 atoms): 707 to 2,225 s each on 16 vCPUs (AMD EPYC, Intel Xeon).", "r²SCAN relaxation of the stack in our DFT code, 10 runs (372 atoms): 356 to 1,303 s each on 16 vCPUs (AMD EPYC, Intel Xeon)."]}